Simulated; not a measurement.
{"material": "amorphous Si₂₃Ge₁₃Te₃₅Se₂₉", "family": "infrared chalcogenide glasses", "design": {"base": "Te", "second": "Se", "second_percent": 29, "third": "Si", "third_percent": 23, "fourth": "Ge", "fourth_percent": 13}, "nominal_atomic_percent": {"Ge": 13.0, "Se": 29.0, "Si": 23.0, "Te": 35.0}, "method": "One cell of this glass, which learned potentials quenched from the melt and DFT then relaxed. One cell's values scatter about the glass's. The melts were cooled under a load, which was chosen to bring six trial glasses near their measured densities. So fast a quench leaves more disorder than a real glass has, and the composition may really crystallise or unmix. VASP then calculated the cells in r²SCAN+rVV10 at one k-point, without spin. A cell counts as relaxed if no force is over 0.15 eV/Å. A learned potential proposes how the ions follow a strain or a field, and directions in which it slides are pinned. That can leave one cell's modulus a fifth too high. The moduli are Voigt's averages, an upper bound. Neighbours are counted within 0.4 Å of the sum of their covalent radii but not across four-membered rings, and their means are over the atoms. The mean bond length averages each kind of bond's median. The formation energy is from the elements' crystals and molecules, whose runs had their own cutoff and k-meshes, with no correction. The electrons' responses are plain r²SCAN's. The spectrum is of independent electrons on a finer mesh, with the empty bands raised by HSE06's shift. Tauc's line is fitted where α is 100,000 to 400,000 per cm. The index is at 1550 nm, from that spectrum alone. The index leaves out the defects' absorption, below the Tauc gap or under 0.25 eV in r²SCAN. A nearly gapless cell's index can be a fifth from the others'.", "check_against_measurements": {"summary": "Against measurements on chalcogenide films and glasses, this method's mean error, and its root-mean-square error in a change, were: density 3% low and 4% (32 cases, and 1 with no value); Young's modulus 14% low and 20% (32 cases); index 7% high and 11% (18 cases); dielectric constant κ 4% high and 24% (8 cases, and 2 with no value); Tauc gap 22% low and 29% (27 cases). Over amorphous materials of all sorts, they were 1% high and 2% for 50 bond lengths, and 1% high and 13% for 53 coordination numbers. Between like materials the Tauc gap did no better than predicting no change. There were too few cases to judge dielectric constant κ. No formation energy or thermal conductivity was compared.", "properties": {"density": {"bar": "met", "least_change_taken_as_resolved": "10%"}, "Young's modulus": {"bar": "missed, with an error in a change of 20%, against a bar of 13% and 44% for predicting no change", "least_change_taken_as_resolved": "22%"}, "refractive index": {"bar": "missed, with an error in a change of 11%, against a bar of 3.5% and 22% for predicting no change", "least_change_taken_as_resolved": "13%"}, "mean bond length": {"bar": "missed, with an error in a change of 2.7% among films, against a bar of 2% and 22% for predicting no change", "least_change_taken_as_resolved": "4%"}, "mean coordination number": {"bar": "missed, with an error in a change of 13% (15% among films), against a bar of 10% and 69% for predicting no change", "least_change_taken_as_resolved": "17%"}}, "failed": {"Tauc gap, between like materials": "an error in a change of 29%, against a bar of 9% and 24% for predicting no change"}}, "atoms_in_the_cell": {"Ge": 13, "Se": 29, "Si": 23, "Te": 35}, "density_g_per_cm3": 4.26, "youngs_modulus_gpa": 19.353, "mean_coordination": 2.7, "mean_bond_length_angstrom": 2.476, "formation_energy_ev_per_atom": -0.135, "bulk_modulus_gpa": 15.815, "shear_modulus_gpa": 7.466, "failures": [], "structure_from_the_learned_potential": {"cubic_cell_side_angstrom": 14.868, "positions_angstrom": {"Ge": [[4.114, 5.707, 10.103], [2.487, 8.22, 4.735], [4.587, 7.979, 11.226], [5.599, 1.315, 13.941], [6.194, 11.287, 1.422], [12.244, 9.651, 9.132], [6.872, 4.151, 14.081], [1.235, 7.844, 1.51], [6.284, 3.672, 2.903], [14.805, 12.196, 10.648], [2.673, 0.85, 6.642], [5.926, 6.054, 5.965], [4.137, 13.837, 10.755]], "Se": [[14.067, 11.329, 2.526], [1.034, 7.352, 11.308], [2.679, 2.361, 3.031], [13.184, 14.126, 13.684], [8.502, 10.252, 6.242], [0.741, 3.655, 11.799], [10.386, 9.894, 2.519], [7.253, 14.545, 12.942], [14.53, 0.701, 4.138], [2.187, 5.119, 8.692], [1.651, 10.546, 5.211], [2.516, 8.79, 8.513], [5.176, 0.119, 1.236], [11.198, 3.477, 3.393], [3.222, 8.659, 2.409], [7.11, 10.257, 12.537], [8.194, 13.735, 6.071], [12.938, 6.077, 13.205], [10.036, 0.33, 10.352], [10.624, 0.952, 0.543], [9.882, 8.581, 13.921], [2.721, 13.862, 5.116], [6.37, 0.968, 9.575], [11.087, 13.239, 3.467], [0.284, 11.9, 8.276], [7.783, 12.226, 9.498], [12.072, 2.612, 12.282], [6.165, 8.622, 9.346], [1.493, 13.926, 1.53]], "Si": [[4.656, 9.382, 7.892], [4.45, 3.024, 4.345], [0.554, 5.361, 10.256], [9.836, 2.875, 1.624], [3.467, 13.907, 0.297], [0.156, 7.026, 13.398], [12.5, 1.406, 14.197], [0.409, 1.782, 6.047], [7.594, 8.522, 13.933], [6.251, 3.147, 10.311], [2.301, 11.04, 8.883], [9.807, 12.951, 10.294], [9.34, 11.893, 2.876], [7.852, 11.894, 4.722], [9.355, 9.874, 12.101], [13.742, 3.945, 13.108], [9.697, 4.357, 4.935], [12.699, 4.392, 7.149], [12.021, 11.16, 3.501], [14.608, 9.915, 4.252], [1.806, 0.254, 3.466], [8.008, 0.912, 11.222], [8.904, 12.102, 7.496]], "Te": [[3.081, 0.355, 12.992], [6.757, 6.569, 12.559], [5.143, 1.698, 6.322], [2.421, 11.592, 11.383], [11.345, 12.332, 8.352], [4.134, 11.508, 14.71], [5.226, 8.698, 5.531], [14.224, 2.846, 0.445], [11.508, 2.151, 7.36], [7.807, 1.644, 2.444], [9.356, 4.916, 0.3], [3.597, 5.253, 5.03], [9.896, 8.671, 9.985], [14.042, 14.632, 11.279], [5.085, 4.994, 1.104], [1.672, 5.717, 0.062], [4.387, 11.933, 7.801], [0.058, 9.262, 14.52], [8.496, 3.356, 11.441], [10.351, 12.147, 12.549], [2.387, 0.442, 9.221], [11.144, 6.105, 6.095], [6.266, 5.062, 8.705], [14.826, 4.247, 5.746], [13.058, 5.659, 9.362], [4.282, 3.656, 11.764], [8.604, 2.886, 6.58], [8.243, 12.76, 0.826], [13.286, 10.321, 11.505], [7.797, 5.693, 3.768], [5.492, 11.958, 3.847], [6.662, 8.712, 1.386], [14.464, 7.484, 3.515], [12.571, 10.12, 5.706], [14.046, 1.041, 8.092]]}}, "structure_relaxed_by_dft": {"cubic_cell_side_angstrom": 14.817, "positions_angstrom": {"Ge": [[4.228, 5.718, 9.822], [2.447, 8.228, 4.812], [4.683, 7.96, 11.059], [5.48, 1.422, 13.954], [6.103, 11.135, 1.396], [12.232, 9.645, 9.036], [6.851, 4.103, 13.826], [1.279, 7.841, 1.504], [6.172, 3.46, 2.823], [14.728, 12.005, 10.696], [2.548, 0.82, 6.755], [5.721, 6.029, 5.785], [4.083, 13.764, 10.86]], "Se": [[13.887, 11.224, 2.527], [1.263, 7.336, 11.253], [2.446, 2.288, 3.103], [13.182, 14.059, 13.808], [8.424, 10.287, 6.283], [0.816, 3.665, 11.658], [10.196, 9.784, 2.63], [7.237, 14.677, 12.915], [14.362, 0.479, 4.346], [2.247, 5.092, 8.512], [1.601, 10.577, 5.235], [2.608, 8.781, 8.417], [5.087, 0.161, 1.307], [11.12, 3.441, 3.457], [3.18, 8.746, 2.49], [7.118, 10.277, 12.413], [7.982, 13.747, 6.063], [12.997, 6.085, 13.094], [10.134, 0.357, 10.449], [10.625, 0.976, 0.578], [9.856, 8.573, 13.873], [2.765, 13.812, 5.204], [6.552, 0.916, 9.373], [10.958, 13.123, 3.591], [0.286, 11.849, 8.299], [7.825, 12.287, 9.544], [12.098, 2.587, 12.268], [6.285, 8.566, 9.175], [1.46, 13.712, 1.672]], "Si": [[4.742, 9.404, 7.805], [4.304, 2.951, 4.28], [0.685, 5.405, 10.142], [9.766, 2.824, 1.7], [3.396, 13.863, 0.382], [0.27, 7.017, 13.298], [12.529, 1.422, 14.208], [0.31, 1.72, 6.159], [7.574, 8.521, 13.787], [6.435, 3.12, 9.966], [2.332, 11.019, 8.85], [9.89, 12.934, 10.296], [9.199, 11.829, 2.906], [7.717, 11.879, 4.735], [9.38, 9.873, 12.036], [13.79, 3.95, 12.998], [9.645, 4.376, 4.982], [12.682, 4.505, 7.138], [11.867, 11.034, 3.556], [14.537, 9.876, 4.27], [1.69, 0.147, 3.583], [8.062, 0.967, 11.149], [8.839, 12.173, 7.49]], "Te": [[2.934, 0.346, 13.03], [6.837, 6.559, 12.373], [4.908, 1.856, 6.417], [2.435, 11.455, 11.37], [11.301, 12.407, 8.226], [4.107, 11.502, 14.601], [5.282, 8.664, 5.411], [14.28, 2.906, 0.421], [11.498, 2.321, 7.593], [7.807, 1.491, 2.551], [9.178, 4.916, 0.494], [3.459, 5.251, 4.802], [9.913, 8.648, 9.907], [13.823, 14.391, 11.304], [4.992, 4.72, 0.951], [1.769, 5.723, 0.042], [4.433, 11.941, 7.801], [0.084, 9.239, 14.446], [8.617, 3.438, 11.186], [10.418, 12.1, 12.539], [2.339, 0.444, 9.324], [11.084, 6.179, 6.057], [6.498, 5.128, 8.337], [14.703, 4.154, 5.618], [13.18, 5.9, 9.22], [4.472, 3.606, 11.433], [8.515, 2.961, 6.64], [8.142, 12.635, 0.809], [13.274, 10.033, 11.443], [7.64, 5.574, 3.785], [5.358, 11.786, 3.838], [6.382, 8.524, 1.159], [14.467, 7.437, 3.517], [12.506, 10.005, 5.747], [14.013, 1.321, 8.387]]}}, "run_times": ["melt and quench on a learned NEP in LAMMPS, and an anneal on PET-MAD-S 1.6, 6 runs (100 atoms): 797 to 1,215 s each on 4 vCPUs (AMD EPYC).", "r²SCAN+rVV10 relaxation in VASP, 6 runs (100 atoms): 870 to 2,204 s each on 16 vCPUs (AMD EPYC, Intel Xeon).", "r²SCAN response to a field in VASP, 4 runs (100 atoms): 2,402 to 5,089 s each on 16 vCPUs (AMD EPYC).", "r²SCAN+rVV10 force constants in VASP, 4 runs (100 atoms): 480 to 1,154 s each on 16 vCPUs (AMD EPYC, Intel Xeon).", "r²SCAN+rVV10 elastic constants in VASP, 6 runs (100 atoms): 1,187 to 2,347 s each on 16 vCPUs (AMD EPYC, Intel Xeon).", "HSE06 levels in VASP, 4 runs (100 atoms): 155 to 208 s each on 16 vCPUs (AMD EPYC, Intel Xeon).", "r²SCAN optical spectrum in VASP, 4 runs (100 atoms): 649 to 1,005 s each on 16 vCPUs (AMD EPYC)."]}